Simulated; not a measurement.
{"formula": "Hf2Pt2SnGe", "space_group": "Pm", "property": "Mössbauer parameters", "of": {"nucleus": "119Sn"}, "method": {"name": "r²SCAN", "program": "dft", "known_error": "In our tests its isomer shifts missed 27 measured ones by 0.12 mm/s on average, and its splittings were typically a quarter off, and too large for tin(II)."}, "notes": ["The parameters are for atoms at rest. Velocities are for the γ ray of 23.87 keV. The splitting has the sign of eQVzz, for the excited level's tabulated quadrupole moment Q of −132 mb (Stone, IAEA, INDC(NDS)-0833, 2021). A site's number counts its element's sites in the structure's order.", "The isomer shift is against CaSnO₃ or SnO₂, from the density at the nucleus by a straight line that is fitted to the measured shifts of 27 sites. How well it ranks similar crystals hasn't been tested.", "Spin–orbit coupling is left out, which can move the gradients at and beside Hf, Pt and Sn. In our tests it moved some heavy elements' by next to nothing, and Bi's in Bi₂Se₃ by over half.", "Where the asymmetry is near 1, the signs and Vzz's axis say little.", "The remaining notes are on the crystal's structure and ground state.", "In an intermetallic compound, boride, carbide or silicide of a transition metal, the gap in r²SCAN can be too wide as well as too narrow.", "With spin–orbit coupling a gap in r²SCAN is usually too narrow, so it needn't be nearer the real one than the gap without."], "caution": "The crystal's structure or ground state is in some doubt; see the notes after the results.", "values": {"sites": {"Sn1": {"isomer_shift_mm_per_s": 1.43, "quadrupole_splitting_mm_per_s": 0.03, "Vzz_1e21_V_per_m2": -0.32, "asymmetry": 0.22, "Vzz_axis": "at 21° to its shortest bond (to Pt)"}, "Sn2": {"isomer_shift_mm_per_s": 1.43, "quadrupole_splitting_mm_per_s": 0.18, "Vzz_1e21_V_per_m2": 1.89, "asymmetry": 0.99}, "Sn3": {"isomer_shift_mm_per_s": 1.43, "quadrupole_splitting_mm_per_s": -0.13, "Vzz_1e21_V_per_m2": 1.61, "asymmetry": 0.02, "Vzz_axis": "at 87° to its shortest bond (to Pt)"}, "Sn4": {"isomer_shift_mm_per_s": 1.42, "quadrupole_splitting_mm_per_s": -0.16, "Vzz_1e21_V_per_m2": 1.75, "asymmetry": 0.8, "Vzz_axis": "towards a neighbouring Pt"}}, "mean_isomer_shift_mm_per_s": 1.43}, "structure": {"cell": {"a": 10.815, "b": 4.416, "c": 10.818, "beta": 109.5}, "sites": [["Hf", "1a", 0, 0, 0], ["Hf", "1a", 0.2441, 0, 0.7517], ["Hf", "1a", 0.4933, 0, 0.4897], ["Hf", "1a", 0.7492, 0, 0.2476], ["Hf", "1b", 0.1211, 0.5, 0.3674], ["Hf", "1b", 0.37, 0.5, 0.1225], ["Hf", "1b", 0.6267, 0.5, 0.8767], ["Hf", "1b", 0.8686, 0.5, 0.6216], ["Pt", "1a", 0.2442, 0, 0.9992], ["Pt", "1a", 0.497, 0, 0.7473], ["Pt", "1a", 0.7408, 0, 0.4919], ["Pt", "1a", 0.9981, 0, 0.244], ["Pt", "1b", 0.1201, 0.5, 0.6271], ["Pt", "1b", 0.3695, 0.5, 0.3662], ["Pt", "1b", 0.6271, 0.5, 0.1278], ["Pt", "1b", 0.8777, 0.5, 0.8773], ["Sn", "1a", 0.4977, 0, 0.999], ["Sn", "1a", 0.7472, 0, 0.7473], ["Sn", "1a", 0.9964, 0, 0.4972], ["Sn", "1b", 0.3708, 0.5, 0.6218], ["Ge", "1a", 0.2459, 0, 0.2454], ["Ge", "1b", 0.1212, 0.5, 0.8739], ["Ge", "1b", 0.6207, 0.5, 0.3703], ["Ge", "1b", 0.8736, 0.5, 0.1227]], "relaxed_in": "r²SCAN", "starting_structure": "a calculated one from the Open Quantum Materials Database"}, "ground_state": {"method": "r²SCAN", "program": "dft", "energy_above_hull_meV_per_atom": 15, "magnetic_order": "none"}, "notes_on_the_results": {"notes": ["At Sn2 the asymmetry is so near 1 that the quadrupole splitting and Vzz have no sign.", "By Löwdin's projections, Sn2's valence shell holds 1.35 s and 3.16 p electrons, of which the p orbital along the axis of Vzz holds 1.06 electrons, and the two across it 1.05 each on average; Sn3's valence shell holds 1.35 s and 3.16 p electrons, of which the p orbital along the axis of Vzz holds 1.05 electrons, and the two across it 1.06 each on average; Sn4's valence shell holds 1.35 s and 3.16 p electrons, of which the p orbital along the axis of Vzz holds 1.05 electrons, and the two across it 1.06 each on average. These counts move charge from anions to cations, so they compare only between sites with like neighbours, and to about 0.03 electron. In our tests an imbalance of under 0.2 electron followed the gradient poorly. In a few test crystals an s electron was worth about +3.6 mm/s of shift, and a p electron −0.4.", "The remaining notes are on the crystal's structure and ground state.", "The ground state's band edges weren't searched for again with spin–orbit coupling, so its gap with that may be too wide."]}, "run_times": {"this_property": ["r²SCAN single point with electric field gradients (24 atoms, 84 k-points): 86 s on 16 vCPUs (Intel Xeon).", "r²SCAN single point (24 atoms, 84 k-points): 40 s on 16 vCPUs (AMD EPYC).", "Together these used 34 vCPU-minutes."]}}